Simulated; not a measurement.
{"formula": "Pb3BiV3O12", "space_group": "Cc", "property": "relaxed structure and ground state", "method": {"name": "revPBE+D3", "program": "dft", "in_general": "The crystal is relaxed with density functional theory in a plane-wave PAW code, using revPBE+D3, with spin. That is revPBE, a GGA functional, with the D3(BJ) correction for dispersion forces. DFT starts from a learned potential's guess (PET-MAD or PET-OMat) where that lies near the starting structure, and from the starting structure too where the guess goes far. A few collinear magnetic orders are tried wherever a moment survives, and the relaxation keeps the starting symmetry unless such an order lowers it. All this is at 0 K, for perfectly ordered crystals, without zero-point energy, spin–orbit coupling or a Hubbard U.", "caveats": ["Spin–orbit coupling, which is left out, may narrow this gap. In our tests on 266 insulators with bismuth, pooled over methods from PBE and r²SCAN to hybrids and G₀W₀, it took 0.45 eV off the gap in the median, and up to 1.7.", "The real crystal is cubic, with Pb and Bi mixed on one site. This is an ordered model of it."]}, "values": {"volume_Å3_per_atom": 16.6, "density_g_per_cm3": 6.19, "formation_energy_eV_per_atom": -1.825, "band_gap_eV": 2.6, "least_direct_gap_eV": 2.71, "magnetic_order": "none"}, "structure": {"cell": {"a": 10.811, "b": 15.284, "c": 9.355, "beta": 125.29}, "sites": [["Pb", "4a", 0, -0.0013, 0], ["Pb", "4a", 0.0788, 0.4251, 0.3512], ["Pb", "4a", 0.1008, 0.2509, 0.6964], ["Bi", "4a", 0.3339, 0.1668, 0.3503], ["V", "4a", 0.2514, 0.3716, 0.1035], ["V", "4a", 0.3127, 0.0628, 0.9748], ["V", "4a", 0.4428, 0.3106, 0.7206], ["O", "4a", 0.0536, 0.1181, 0.1952], ["O", "4a", 0.067, 0.3454, 0.9266], ["O", "4a", 0.1463, 0.0799, 0.7763], ["O", "4a", 0.2523, 0.3312, 0.5792], ["O", "4a", 0.2581, 0.405, 0.282], ["O", "4a", 0.282, 0.0762, 0.137], ["O", "4a", 0.3118, 0.4562, 0.039], ["O", "4a", 0.3617, 0.2787, 0.1606], ["O", "4a", 0.3816, 0.0429, 0.4945], ["O", "4a", 0.4438, 0.1342, 0.9981], ["O", "4a", 0.4745, 0.2058, 0.6771], ["O", "4a", 0.492, 0.3225, 0.9298]], "relaxed_in": "revPBE+D3", "starting_structure": "a calculated one from the Materials Project", "before_relaxation": {"space_group": "Cc", "cell": {"a": 11.003, "b": 15.57, "c": 9.503, "beta": 125.3}, "sites": [["Pb", "4a", 0, 0.0002, 0], ["Pb", "4a", 0.0864, 0.4191, 0.3472], ["Pb", "4a", 0.0964, 0.2487, 0.6815], ["Bi", "4a", 0.3428, 0.1626, 0.3451], ["V", "4a", 0.2538, 0.3735, 0.096], ["V", "4a", 0.3171, 0.0626, 0.9686], ["V", "4a", 0.4443, 0.3114, 0.7163], ["O", "4a", 0.055, 0.116, 0.1949], ["O", "4a", 0.0702, 0.3467, 0.9161], ["O", "4a", 0.1553, 0.0787, 0.7672], ["O", "4a", 0.2532, 0.3279, 0.5711], ["O", "4a", 0.2575, 0.405, 0.2728], ["O", "4a", 0.2792, 0.0784, 0.1244], ["O", "4a", 0.314, 0.4598, 0.0364], ["O", "4a", 0.3662, 0.2824, 0.1552], ["O", "4a", 0.3874, 0.0427, 0.491], ["O", "4a", 0.4486, 0.1339, 0.9962], ["O", "4a", 0.4806, 0.208, 0.675], ["O", "4a", 0.4862, 0.3248, 0.9222]]}}, "notes_on_the_results": {"notes": ["Relaxed Pb₃BiV₃O₁₂: space group Cc, 38 atoms in the primitive cell, 16.60 Å³ per atom, 6.19 g/cm³", "Neighbours: Pb1, Pb2 and Pb3 have 6 O at 2.34 to 2.80 Å. Bi has 6 O (3 at 2.19 to 2.22 and 3 at 2.58 to 2.60 Å). V1, V2 and V3 have 4 O at 1.70 to 1.75 Å [VO₄ tetrahedron]. O1, O8 and O11 have 1 V at 1.73 to 1.74 Å, 1 Pb at 2.40 to 2.45 Å and 1 Bi at 2.58 to 2.60 Å. O2, O6 and O9 have 1 V at 1.74 to 1.75 Å, 1 Bi at 2.19 to 2.22 Å (V–O–Bi 141 to 143°) and 1 Pb at 2.78 to 2.80 Å. O3, O5 and O10 have 1 V at 1.70 to 1.71 Å and 2 Pb at 2.39 to 2.68 Å. O4, O7 and O12 have 1 V at 1.71 Å and 2 Pb (1 at 2.34 to 2.36 and 1 at 2.73 to 2.76 Å). The shortest Pb–V distance is 3.66 Å and Bi–V 3.68 Å.", "Formation energy: −1.825 eV per atom, from fcc Pb (space group Fm-3m), rhombohedral Bi (space group R-3m), bcc V (space group Im-3m) and O₂ molecules.", "Magnetism: no moments survive from a start with parallel spins.", "Band gap (revPBE+D3): 2.60 eV, indirect, from the zone-boundary point k = (1, 0, −0.5) to a point near k = (0.07, 0, 0.39). The least direct gap is 2.71 eV, at a point near k = (0.03, 1, −0.43). Spin–orbit coupling, which is left out, may narrow this gap. In our tests on 266 insulators with bismuth, pooled over methods from PBE and r²SCAN to hybrids and G₀W₀, it took 0.45 eV off the gap in the median, and up to 1.7. Here k is in the reciprocal axes of the conventional cell."]}, "run_times": {"this_calculation": ["The learned potential PET-OMat, first guess at the structure, which DFT may not use (38 atoms): 11 s on 4 vCPUs (AMD EPYC).", "revPBE+D3 single point, 2 runs (38 atoms): 20 s (3×3×3 k-mesh, spin-polarised) and 26 s (4×4×4 k-mesh) on 16 vCPUs (AMD EPYC).", "revPBE+D3 relaxation (38 atoms, 3×3×3 k-mesh, 7 steps): 24 s on 16 vCPUs (AMD EPYC).", "revPBE+D3 single point with band energies, 3 runs (38 atoms, 3×3×3 k-mesh): from 17 s (bands at 15 k-points) to 41 s (bands at 60 k-points) on 16 vCPUs (AMD EPYC), summing to 79 s.", "s-dftd3, D3 dispersion energies at several volumes (38 atoms): 1 s on 4 vCPUs (AMD EPYC).", "Together these used 41 vCPU-minutes."]}}